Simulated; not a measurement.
{"material": "amorphous Al₂Zn₂O₅ on monolayer MoS₂", "family": "amorphous insulators on monolayer channels", "design": {"channel": "MoS2", "host": "Zn", "guest": "Al", "share": 0.5, "nitrogen": 0}, "what": "one periodic stack of amorphous Al₂Zn₂O₅ and monolayer MoS₂, with two interfaces", "formula": "Al32Mo12Zn32H8O84S24", "method": "A stack is periodic, with one perfect trigonal prismatic sheet of 12 formula units between the two faces of a film of the insulator. The film was melted and quenched alone by the learned potential PET-MAD, with every mass set to 25 u, and four hydrogens on each face, which extra anions balance (two H₂O in an oxide). Restraints kept it within 21 Å, the anions apart, and each hydrogen on an anion near its face. That potential, with D3's dispersion, laid the sheet on the film and set the stack's height. Then r²SCAN+rVV10 relaxed its atoms for up to about eight steps at Γ, and r²SCAN at one other k-point lined up the sheet and the film's middle by the potentials at their atoms. The insulator's edges are medians over 6 cells of the glass alone, which PET-MAD quenched and r²SCAN relaxed. They are from PBE0 with 1/ε∞ of exact exchange, in one snapshot of PET-MAD's zero-point and 300 K vibrations. The sheet is cut from the 2H crystal, as r²SCAN+rVV10 relaxes that. Its edges are the free sheet's in HSE06, each moved as spin–orbit coupling moves r²SCAN's. The code is our DFT code, but for the crystal, the spin–orbit shifts and the glass's ε∞, which are VASP's.", "check_against_measurements": {"summary": "This method failed its check, against 20 barriers for holes by photoemission on MoS₂ and WS₂ of one or more layers. A change of insulator was 1.31 eV off (root mean square), where 0.5 was allowed and predicting no change gives 1.28. The values were 1.0 eV off, and the worst, one each of TiO₂ and ZnO, 2.5 eV. Three changes of channel on silica were 0.95 eV off, against 0.57. Six conduction edges by internal photoemission were from 0.4 eV too low to 1.4 eV too high. These figures are from before hydrogen was tethered to the anions in the melt. The channel's gap, which the barrier for electrons subtracts, is unchecked, as are the density, the permittivity and the bonds.", "properties": {}}, "caveats": ["The barriers rest on the dipoles of the film's faces, which the potential and the assumed amount of hydrogen set, and the standard errors leave that out. The potential feels no long-range field, and nothing keeps a film unpolarised. So a stack's barriers are for the film's middle, between faces whose own can differ by 2 eV. An insulator that is grown on a sheet may meet it quite differently, and its screening of the sheet's gap isn't included.", "A stack has a gap if r²SCAN gives it over 0.3 eV at its one k-point. The others are averaged in, and the mean is unsound if they are the majority.", "By our own rule, a cell is partly crystallised if its cations' strongest Bragg peak is over half a perfect crystal's. Glassy ones have 0.15 to 0.4 of it, and some lie between.", "The hybrid's gaps of these glasses can miss those of real films by about 2 eV either way. Silica's is 9.9 eV against a measured 8.9 (Afanas'ev and Stesmans, 2000).", "The quick quench leaves defects in some films, such as molecules of water, or silicon with under four anions."], "against_photoemission": "This very pair wasn't compared. In the check's Al₂O₃ on monolayer MoS₂, the insulator's conduction edge over the channel's valence edge is 0.31 eV above one group's measured value, and the barrier for holes is 0.61 eV below one group's measured value. In the check's Al₂O₃ on multilayer MoS₂, the barrier for holes is within 0.1 eV of the median of 2 series of measurements (whose values span 0.0 eV). In the check's Al₀.₅₇Hf₀.₄₃O₁.₇₂ on multilayer MoS₂, the barrier for holes is 0.18 eV below one group's measured value. In the check's Al₀.₇₁Hf₀.₂₉O₁.₆₅ on multilayer MoS₂, the barrier for holes is 0.25 eV below one group's measured value. In the check's ZnO on multilayer MoS₂, the barrier for holes is 2.50 eV below one group's measured value. This design may miss by another amount.", "this_stack": {"electron_barrier_ev": 1.685, "hole_barrier_ev": 1.526, "r2scan_gap_at_one_k_point_ev": 1.834}, "mean_of_all_stacks": {"electron_barrier_ev": 1.487, "hole_barrier_ev": 1.724, "percent_with_a_gap": 100.0}, "partly_crystallised": false, "strongest_bragg_peak_of_the_cations": 0.23, "closest_pair_across_without_hydrogen": {"atoms": "S–O", "angstrom": 2.89}, "hydrogens_on_no_anion": 0, "oxygens_with_two_or_more_hydrogens": 0, "quench_ps": 15.3, "structure_from_learned_potential": {"lattice_angstrom": [[11.0, 0.0, 0.0], [-5.5, 9.526, 0.0], [0.0, 0.0, 26.744]], "sites_fractional": [["Mo", 0.1683, 0.6593, 0.0564], ["S", 0.8349, 0.324, 0.9988], ["S", 0.8353, 0.3274, 0.1144], ["Mo", 0.3335, 0.9914, 0.0574], ["S", 0.0031, 0.6607, 0.9976], ["S", 0.0005, 0.6593, 0.114], ["Mo", 0.1683, 0.1599, 0.0566], ["S", 0.8363, 0.8282, 0.9976], ["S", 0.8344, 0.8263, 0.1138], ["Mo", 0.3357, 0.4938, 0.0563], ["S", 0.0028, 0.1604, 0.9983], ["S", 0.0013, 0.1596, 0.1146], ["Mo", 0.5026, 0.8259, 0.0562], ["S", 0.1682, 0.4925, 0.9984], ["S", 0.1689, 0.4933, 0.1146], ["Mo", 0.5017, 0.3268, 0.056], ["S", 0.1693, 0.9937, 0.9985], ["S", 0.1664, 0.9921, 0.1149], ["Mo", 0.6689, 0.6617, 0.0551], ["S", 0.3347, 0.3267, 0.9982], ["S", 0.3357, 0.328, 0.1145], ["Mo", 0.8354, 0.9933, 0.0561], ["S", 0.5008, 0.6598, 0.9976], ["S", 0.5032, 0.6602, 0.114], ["Mo", 0.6681, 0.1584, 0.0568], ["S", 0.3351, 0.8268, 0.9985], ["S", 0.3367, 0.8254, 0.1148], ["Mo", 0.8366, 0.4935, 0.0553], ["S", 0.4985, 0.1561, 0.9997], ["S", 0.5019, 0.1604, 0.115], ["Mo", 0.0012, 0.8263, 0.056], ["S", 0.6687, 0.4933, 0.9976], ["S", 0.6725, 0.4972, 0.1123], ["Mo", 0.0024, 0.326, 0.0567], ["S", 0.6683, 0.9931, 0.9981], ["S", 0.6688, 0.9924, 0.1146], ["Zn", 0.6839, 0.8003, 0.4029], ["Zn", 0.62, 0.1706, 0.7575], ["O", 0.6365, 0.6513, 0.4591], ["Al", 0.6681, 0.3638, 0.3539], ["O", 0.5209, 0.2027, 0.3506], ["O", 0.5955, 0.7764, 0.583], ["O", 0.1148, 0.3773, 0.7081], ["O", 0.6818, 0.95, 0.437], ["O", 0.702, 0.513, 0.3883], ["O", 0.5472, 0.0469, 0.867], ["Al", 0.2527, 0.55, 0.6868], ["Al", 0.9808, 0.9142, 0.5497], ["O", 0.4328, 0.9631, 0.4141], ["Zn", 0.5608, 0.9522, 0.576], ["Al", 0.9027, 0.5986, 0.5342], ["O", 0.9059, 0.8933, 0.6097], ["Zn", 0.9211, 0.3081, 0.6941], ["Zn", 0.6614, 0.2612, 0.5033], ["Al", 0.2228, 0.6651, 0.7905], ["O", 0.8777, 0.4765, 0.2425], ["O", 0.8489, 0.131, 0.6361], ["Al", 0.3971, 0.3536, 0.8536], ["O", 0.3951, 0.5528, 0.6527], ["Zn", 0.8839, 0.3268, 0.41], ["Zn", 0.5838, 0.0543, 0.2885], ["Zn", 0.8668, 0.0553, 0.4624], ["Al", 0.0651, 0.6133, 0.4512], ["O", 0.0225, 0.1518, 0.7966], ["Al", 0.7836, 0.6336, 0.4382], ["O", 0.6821, 0.5594, 0.6468], ["Al", 0.9642, 0.7111, 0.7595], ["O", 0.0735, 0.4976, 0.802], ["O", 0.5547, 0.0, 0.6466], ["Zn", 0.1905, 0.2582, 0.6825], ["O", 0.9799, 0.3446, 0.5636], ["O", 0.6255, 0.2801, 0.907], ["Al", 0.0588, 0.0352, 0.7639], ["Zn", 0.3552, 0.7594, 0.4082], ["O", 0.1052, 0.6468, 0.5163], ["O", 0.3197, 0.2029, 0.8887], ["Zn", 0.3326, 0.0176, 0.5191], ["O", 0.96, 0.6308, 0.5987], ["Zn", 0.5246, 0.5096, 0.6935], ["Zn", 0.4536, 0.4202, 0.2704], ["O", 0.7452, 0.8916, 0.687], ["O", 0.1889, 0.3793, 0.3499], ["O", 0.8554, 0.5689, 0.8003], ["Al", 0.701, 0.0239, 0.6783], ["Zn", 0.4348, 0.6092, 0.7934], ["Al", 0.5105, 0.7247, 0.301], ["Zn", 0.0948, 0.5314, 0.5879], ["O", 0.1617, 0.6093, 0.6522], ["O", 0.2213, 0.9975, 0.355], ["Al", 0.2939, 0.7123, 0.5196], ["Zn", 0.3573, 0.8421, 0.242], ["O", 0.172, 0.7631, 0.2175], ["O", 0.3697, 0.7396, 0.8313], ["O", 0.4662, 0.2353, 0.5041], ["O", 0.4946, 0.3221, 0.8054], ["O", 0.8331, 0.3726, 0.3442], ["O", 0.2396, 0.0725, 0.7668], ["Zn", 0.1364, 0.3526, 0.7874], ["O", 0.1084, 0.5435, 0.2937], ["Zn", 0.4286, 0.5359, 0.4765], ["O", 0.2921, 0.5974, 0.5641], ["Zn", 0.0626, 0.2356, 0.5482], ["Al", 0.9474, 0.0394, 0.6468], ["O", 0.316, 0.637, 0.7428], ["O", 0.5618, 0.412, 0.2118], ["O", 0.7695, 0.1429, 0.7291], ["O", 0.9343, 0.853, 0.771], ["Al", 0.8195, 0.2523, 0.5959], ["O", 0.9929, 0.0429, 0.322], ["O", 0.2896, 0.355, 0.443], ["O", 0.5644, 0.5056, 0.8729], ["O", 0.3085, 0.429, 0.8244], ["O", 0.5291, 0.8562, 0.2605], ["O", 0.8898, 0.4096, 0.8861], ["O", 0.7405, 0.4366, 0.5454], ["Zn", 0.6574, 0.5152, 0.8045], ["O", 0.4092, 0.2127, 0.6093], ["Al", 0.3981, 0.2379, 0.7519], ["O", 0.6486, 0.7212, 0.3325], ["O", 0.1123, 0.1742, 0.6169], ["Zn", 0.5427, 0.3709, 0.566], ["Al", 0.2658, 0.9512, 0.4119], ["O", 0.8715, 0.7459, 0.5223], ["Al", 0.6148, 0.0546, 0.4082], ["O", 0.6574, 0.4655, 0.299], ["Zn", 0.4328, 0.1278, 0.8832], ["O", 0.3951, 0.013, 0.273], ["Al", 0.506, 0.9131, 0.8208], ["Al", 0.3124, 0.2274, 0.4776], ["Al", 0.6961, 0.3994, 0.2434], ["O", 0.1621, 0.9787, 0.5616], ["O", 0.7011, 0.2221, 0.4369], ["O", 0.0382, 0.0706, 0.7025], ["O", 0.3756, 0.6926, 0.3459], ["O", 0.6618, 0.2218, 0.241], ["Al", 0.3653, 0.1111, 0.316], ["O", 0.9512, 0.0412, 0.5199], ["Al", 0.1433, 0.3546, 0.4137], ["O", 0.3582, 0.6652, 0.4672], ["O", 0.3909, 0.8889, 0.5361], ["Al", 0.7566, 0.6413, 0.3364], ["O", 0.242, 0.2515, 0.5332], ["O", 0.4981, 0.52, 0.5478], ["Zn", 0.6754, 0.7078, 0.5303], ["O", 0.829, 0.1381, 0.8805], ["O", 0.8902, 0.5704, 0.4633], ["Al", 0.2522, 0.5347, 0.3159], ["O", 0.6618, 0.9136, 0.8019], ["O", 0.3572, 0.3474, 0.7188], ["O", 0.3918, 0.5527, 0.2754], ["Zn", 0.1621, 0.2072, 0.3203], ["Al", 0.2827, 0.9409, 0.7458], ["O", 0.5998, 0.6201, 0.7598], ["Zn", 0.0156, 0.892, 0.3462], ["O", 0.8568, 0.7784, 0.3958], ["O", 0.2419, 0.0509, 0.4576], ["O", 0.9204, 0.2385, 0.278], ["Zn", 0.0249, 0.6688, 0.2653], ["Zn", 0.7243, 0.753, 0.6357], ["Al", 0.8348, 0.538, 0.6475], ["Al", 0.9358, 0.4038, 0.2902], ["O", 0.6847, 0.1467, 0.5549], ["Al", 0.7195, 0.2133, 0.8751], ["O", 0.7616, 0.2732, 0.8105], ["Zn", 0.4402, 0.0889, 0.6539], ["Al", 0.4381, 0.6046, 0.5903], ["O", 0.1501, 0.7739, 0.7725], ["O", 0.3255, 0.2347, 0.2903], ["O", 0.4441, 0.9778, 0.7721], ["O", 0.9363, 0.6473, 0.6983], ["Zn", 0.1162, 0.7567, 0.6546], ["O", 0.17, 0.7663, 0.4187], ["Al", 0.242, 0.1523, 0.5852], ["O", 0.0768, 0.4697, 0.4285], ["O", 0.973, 0.1996, 0.4132], ["O", 0.9208, 0.7215, 0.3062], ["O", 0.5082, 0.2076, 0.7141], ["Zn", 0.862, 0.0912, 0.3395], ["Zn", 0.7357, 0.8228, 0.7565], ["O", 0.2583, 0.9298, 0.681], ["Zn", 0.8294, 0.0994, 0.8028], ["Al", 0.9034, 0.4468, 0.8214], ["O", 0.6799, 0.0546, 0.3474], ["O", 0.8221, 0.3666, 0.6462], ["H", 0.9713, 0.222, 0.2523], ["H", 0.7386, 0.2218, 0.2236], ["H", 0.5134, 0.3607, 0.1823], ["H", 0.1677, 0.8387, 0.2009], ["H", 0.6545, 0.3777, 0.9106], ["H", 0.9686, 0.4187, 0.9048], ["H", 0.5774, 0.5783, 0.8957], ["H", 0.7992, 0.0521, 0.8984]]}, "structure_after_r2scan": {"lattice_angstrom": [[11.0, 0.0, 0.0], [-5.5, 9.526, 0.0], [0.0, 0.0, 26.744]], "sites_fractional": [["Mo", 0.1866, 0.625, 0.0587], ["S", 0.8526, 0.2898, 0.9999], ["S", 0.8534, 0.2918, 0.1165], ["Mo", 0.3526, 0.9575, 0.0592], ["S", 0.0216, 0.6259, 0.9994], ["S", 0.0188, 0.6238, 0.1164], ["Mo", 0.1866, 0.1252, 0.058], ["S", 0.8533, 0.792, 0.9999], ["S", 0.8538, 0.7921, 0.1169], ["Mo", 0.3536, 0.4586, 0.0586], ["S", 0.0202, 0.1249, 0.9996], ["S", 0.0202, 0.1253, 0.1167], ["Mo", 0.5201, 0.7917, 0.0588], ["S", 0.1868, 0.4586, 0.0], ["S", 0.1862, 0.4578, 0.1169], ["Mo", 0.5201, 0.2915, 0.0582], ["S", 0.1872, 0.9583, 1.0], ["S", 0.1853, 0.9584, 0.1167], ["Mo", 0.6872, 0.6259, 0.0586], ["S", 0.3537, 0.2925, 0.9998], ["S", 0.3526, 0.291, 0.1164], ["Mo", 0.8536, 0.9588, 0.0584], ["S", 0.5201, 0.6255, 0.0002], ["S", 0.5202, 0.625, 0.1171], ["Mo", 0.6858, 0.1243, 0.0585], ["S", 0.3535, 0.7919, 0.0005], ["S", 0.3535, 0.791, 0.1175], ["Mo", 0.8548, 0.4584, 0.0574], ["S", 0.5171, 0.1223, 0.0007], ["S", 0.5198, 0.1251, 0.1172], ["Mo", 0.0197, 0.7911, 0.0583], ["S", 0.687, 0.46, 0.0002], ["S", 0.6907, 0.4591, 0.1154], ["Mo", 0.02, 0.2911, 0.0582], ["S", 0.6861, 0.9578, 0.0001], ["S", 0.6871, 0.9588, 0.1171], ["Zn", 0.678, 0.8069, 0.4027], ["Zn", 0.6164, 0.1784, 0.757], ["O", 0.6328, 0.6591, 0.4586], ["Al", 0.6631, 0.3722, 0.3526], ["O", 0.5147, 0.213, 0.3475], ["O", 0.5927, 0.7845, 0.5826], ["O", 0.112, 0.3878, 0.7077], ["O", 0.6794, 0.9584, 0.4364], ["O", 0.6974, 0.5204, 0.3874], ["O", 0.5438, 0.0538, 0.8657], ["Al", 0.2499, 0.5605, 0.6863], ["Al", 0.9779, 0.923, 0.5498], ["O", 0.4293, 0.9727, 0.4127], ["Zn", 0.5568, 0.9598, 0.5758], ["Al", 0.8995, 0.6077, 0.5339], ["O", 0.9042, 0.9026, 0.61], ["Zn", 0.9183, 0.3166, 0.6937], ["Zn", 0.6582, 0.2696, 0.5026], ["Al", 0.2188, 0.6725, 0.7905], ["O", 0.8715, 0.4844, 0.2405], ["O", 0.8456, 0.1402, 0.6363], ["Al", 0.3942, 0.361, 0.8532], ["O", 0.3914, 0.5608, 0.6524], ["Zn", 0.8801, 0.335, 0.4081], ["Zn", 0.5747, 0.0631, 0.289], ["Zn", 0.8648, 0.0647, 0.462], ["Al", 0.0609, 0.6223, 0.4505], ["O", 0.0198, 0.1607, 0.7968], ["Al", 0.7786, 0.6404, 0.4373], ["O", 0.6785, 0.5686, 0.6467], ["Al", 0.9606, 0.7189, 0.7594], ["O", 0.0697, 0.5046, 0.802], ["O", 0.5497, 0.0061, 0.6468], ["Zn", 0.1882, 0.2685, 0.6821], ["O", 0.9763, 0.353, 0.5634], ["O", 0.6207, 0.2835, 0.9086], ["Al", 0.056, 0.0438, 0.7639], ["Zn", 0.351, 0.7682, 0.4076], ["O", 0.1016, 0.6551, 0.5156], ["O", 0.3165, 0.2082, 0.8876], ["Zn", 0.3289, 0.025, 0.5184], ["O", 0.957, 0.6399, 0.5987], ["Zn", 0.5209, 0.5171, 0.6929], ["Zn", 0.4499, 0.4293, 0.2717], ["O", 0.7439, 0.9012, 0.6868], ["O", 0.1846, 0.3888, 0.3492], ["O", 0.8519, 0.577, 0.8006], ["Al", 0.6972, 0.0318, 0.6782], ["Zn", 0.4312, 0.6164, 0.7926], ["Al", 0.5058, 0.7331, 0.3005], ["Zn", 0.0915, 0.5391, 0.5882], ["O", 0.1619, 0.6225, 0.6515], ["O", 0.2159, 0.007, 0.3542], ["Al", 0.2899, 0.7196, 0.5192], ["Zn", 0.3505, 0.8464, 0.2431], ["O", 0.1679, 0.7778, 0.2166], ["O", 0.3656, 0.7464, 0.8314], ["O", 0.4624, 0.2432, 0.5033], ["O", 0.4916, 0.3288, 0.8053], ["O", 0.8278, 0.381, 0.3421], ["O", 0.2369, 0.0805, 0.7664], ["Zn", 0.1349, 0.3612, 0.7865], ["O", 0.1036, 0.5516, 0.2915], ["Zn", 0.4244, 0.544, 0.4768], ["O", 0.2883, 0.604, 0.5634], ["Zn", 0.0593, 0.2442, 0.5482], ["Al", 0.9442, 0.0482, 0.6471], ["O", 0.3128, 0.6456, 0.7428], ["O", 0.5539, 0.419, 0.211], ["O", 0.7667, 0.1513, 0.7291], ["O", 0.9316, 0.8614, 0.7708], ["Al", 0.8155, 0.2608, 0.5955], ["O", 0.9853, 0.0494, 0.321], ["O", 0.2866, 0.3637, 0.4422], ["O", 0.5624, 0.511, 0.8737], ["O", 0.3062, 0.4374, 0.8245], ["O", 0.5244, 0.8654, 0.2601], ["O", 0.8858, 0.4143, 0.8863], ["O", 0.738, 0.4451, 0.5448], ["Zn", 0.6541, 0.523, 0.8043], ["O", 0.4063, 0.2214, 0.6089], ["Al", 0.3948, 0.2459, 0.7514], ["O", 0.6424, 0.7281, 0.3325], ["O", 0.1096, 0.1832, 0.6169], ["Zn", 0.5404, 0.3789, 0.5653], ["Al", 0.2621, 0.9605, 0.4109], ["O", 0.8683, 0.7547, 0.5226], ["Al", 0.6117, 0.062, 0.4082], ["O", 0.6535, 0.4761, 0.298], ["Zn", 0.4309, 0.1359, 0.8795], ["O", 0.3856, 0.0189, 0.2716], ["Al", 0.5021, 0.9191, 0.8198], ["Al", 0.3082, 0.2355, 0.4772], ["Al", 0.6899, 0.4082, 0.2425], ["O", 0.1597, 0.9882, 0.5612], ["O", 0.6976, 0.231, 0.4357], ["O", 0.0353, 0.0816, 0.7028], ["O", 0.3694, 0.7018, 0.3447], ["O", 0.6534, 0.2297, 0.2403], ["Al", 0.3575, 0.1198, 0.3142], ["O", 0.9472, 0.0496, 0.52], ["Al", 0.14, 0.3641, 0.4132], ["O", 0.3543, 0.6733, 0.4664], ["O", 0.3868, 0.8963, 0.5356], ["Al", 0.7529, 0.6506, 0.336], ["O", 0.2386, 0.2604, 0.5328], ["O", 0.4954, 0.5285, 0.5474], ["Zn", 0.6725, 0.7156, 0.5298], ["O", 0.8231, 0.1422, 0.8805], ["O", 0.8864, 0.58, 0.4628], ["Al", 0.2469, 0.5434, 0.3149], ["O", 0.659, 0.9212, 0.8016], ["O", 0.3537, 0.357, 0.7196], ["O", 0.3869, 0.5615, 0.2746], ["Zn", 0.1545, 0.2143, 0.3203], ["Al", 0.2785, 0.9479, 0.7454], ["O", 0.5971, 0.6281, 0.7598], ["Zn", 0.0105, 0.8998, 0.3458], ["O", 0.8517, 0.7854, 0.3947], ["O", 0.2381, 0.0591, 0.4569], ["O", 0.9133, 0.2456, 0.2762], ["Zn", 0.0188, 0.6762, 0.2636], ["Zn", 0.7217, 0.7623, 0.6353], ["Al", 0.8313, 0.5466, 0.6473], ["Al", 0.9309, 0.4119, 0.2881], ["O", 0.6805, 0.1548, 0.5547], ["Al", 0.7156, 0.2196, 0.8746], ["O", 0.7563, 0.2821, 0.8105], ["Zn", 0.4366, 0.0969, 0.6534], ["Al", 0.4351, 0.613, 0.5898], ["O", 0.1462, 0.7815, 0.7726], ["O", 0.3162, 0.2419, 0.288], ["O", 0.4401, 0.9843, 0.7713], ["O", 0.9321, 0.655, 0.6983], ["Zn", 0.1112, 0.7664, 0.6534], ["O", 0.166, 0.7755, 0.4179], ["Al", 0.2393, 0.1617, 0.5849], ["O", 0.072, 0.4786, 0.4273], ["O", 0.9702, 0.2082, 0.4123], ["O", 0.9163, 0.7294, 0.3052], ["O", 0.5055, 0.2168, 0.7137], ["Zn", 0.8556, 0.0988, 0.3385], ["Zn", 0.7335, 0.8306, 0.7562], ["O", 0.2531, 0.9384, 0.6808], ["Zn", 0.8263, 0.1078, 0.8012], ["Al", 0.8997, 0.4544, 0.8212], ["O", 0.6742, 0.0629, 0.3469], ["O", 0.8193, 0.3753, 0.646], ["H", 0.9631, 0.2265, 0.2507], ["H", 0.7312, 0.2288, 0.2239], ["H", 0.4961, 0.3517, 0.186], ["H", 0.17, 0.863, 0.2061], ["H", 0.6502, 0.3818, 0.9098], ["H", 0.9666, 0.422, 0.903], ["H", 0.5711, 0.5875, 0.8937], ["H", 0.7837, 0.0501, 0.8949]]}, "definitions": "The barrier for holes is the channel's valence edge less the insulator's, and that for electrons is the insulator's conduction edge less the channel's. By our own rule, the glass's valence edge passes over one filled level for every 20 anions, which in oxides usually puts it 0.2 to 0.7 eV under the highest, and with nitrogen can put it further. Its conduction edge passes over up to as many empty levels that are spread over fewer than ten atoms.", "run_times": ["r²SCAN and HSE06 on the channel in our DFT code, 2 runs (3 to 12 atoms): 8 to 30 s each on 16 vCPUs (AMD EPYC, Intel Xeon).", "melt, quench and vibrations of the glass with PET-MAD, 6 runs (135 atoms): 1,698 to 4,208 s each on 4 vCPUs (AMD EPYC, Intel Xeon).", "r²SCAN relaxation of the glass in our DFT code, 6 runs (135 atoms): 118 to 865 s each on 16 vCPUs (AMD EPYC, Intel Xeon).", "levels of the glass in our DFT code, once with HSE06 and twice with dielectric-dependent PBE0, 6 runs (135 atoms): 339 to 530 s each on 16 vCPUs (AMD EPYC).", "melt and quench of the film with PET-MAD, 16 runs (156 atoms): 2,722 to 3,542 s each on 4 vCPUs (AMD EPYC).", "relaxation of the sheet on the film with PET-MAD and D3, 16 runs (192 atoms): 444 to 958 s each on 4 vCPUs (AMD EPYC).", "r²SCAN+rVV10 relaxation of the stack in our DFT code, 16 runs (192 atoms): 67 to 152 s each on 16 vCPUs (AMD EPYC, Intel Xeon)."]}